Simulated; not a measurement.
{"formula": "Rh2IrSe6", "space_group": "C2/m", "property": "electric field gradients and quadrupole couplings", "method": {"name": "r²SCAN", "program": "dft", "known_error": "These runs use's own PAW data, which differ from the ground state's."}, "notes": ["The gradients are for atoms at rest. Vzz is the tensor's principal value of largest size. A coupling is the size of eQVzz/h, for the isotope's tabulated quadrupole moment Q (Stone, IAEA, INDC(NDS)-0833, 2021). A site's number counts its element's sites in the structure's order.", "Spin–orbit coupling is left out, which can move the gradients at and beside Ir. In our tests it moved some heavy elements' by next to nothing, and Bi's in Bi₂Se₃ by over half."], "caution": "Some of these results are doubtful; see the notes after them.", "structure": {"cell": {"a": 18.651, "b": 3.736, "c": 4.992, "beta": 90.01}, "sites": [["Rh", "4i", 0.3405, 0, 0.4885], ["Ir", "2a", 0, 0, 0], ["Se", "4i", 0.1225, 0, 0.801], ["Se", "4i", 0.2184, 0, 0.2616], ["Se", "4i", 0.4577, 0, 0.7103]], "relaxed_in": "r²SCAN", "starting_structure": "a calculated one from the Open Quantum Materials Database"}, "values": {"sites": {"Rh": {"Vzz_1e21_V_per_m2": -4.24, "asymmetry": 0.75}, "Ir": {"Vzz_1e21_V_per_m2": 9.91, "asymmetry": 0.5, "Vzz_axis": "at 52° to its shortest bond (to Se)", "isotope": "191Ir", "quadrupole_coupling_size_MHz": 195, "highest_NQR_line_MHz": 102}, "Se1": {"Vzz_1e21_V_per_m2": 11.6, "asymmetry": 0.25}, "Se2": {"Vzz_1e21_V_per_m2": 19.2, "asymmetry": 0.12}, "Se3": {"Vzz_1e21_V_per_m2": 23.2, "asymmetry": 0.01}}}, "ground_state": {"method": "r²SCAN", "program": "dft", "energy_above_hull_meV_per_atom": 13, "magnetic_order": "none"}, "notes_on_the_results": {"notes": ["By Löwdin's projections in the DFT code, Ir's d orbitals hold 7.92 electrons, and dxy + dx²−y² − (dxz + dyz)/2 − dz² is +0.01, with z along the axis of Vzz. These counts move charge from anions to cations, so they compare only between sites with like neighbours, and to about 0.03 electron. A positive imbalance makes Vzz more positive, but uneven p orbitals, which aren't counted, often outweigh it.", "The gradient at Ir is less sure than the known error says.", "At Rh, Se1, Se2 and Se3, a coarser mesh of k-points may change the gradient by up to a quarter, or by 0.04 × 10²¹ V/m² where it is small."]}, "run_times": {"this_property": ["r²SCAN single point with electric field gradients (9 atoms, 2,500 k-points): 32 s on 16 vCPUs (Intel Xeon).", "r²SCAN single point with electric field gradients on a coarser k-mesh as a check (9 atoms, 1,120 k-points): 93 s on 4 vCPUs (Intel Xeon).", "r²SCAN single point (9 atoms, 540 k-points): 18 s on 16 vCPUs (AMD EPYC).", "Together these used 20 vCPU-minutes."]}}